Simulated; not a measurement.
{"formula": "Ba3Mn2HfO9", "space_group": "P6_3/mmc", "property": "lattice thermal conductivity", "of": {"temperature_K": 600}, "method": {"name": "the phonons' Boltzmann equation with three-phonon, four-phonon and isotope scattering but none by spins, and wave-like tunnelling between branches, on forces from r²SCAN+U", "program": "The DFT code, phono3py 4.13 and FourPhonon 1.3, with our own scripts for the force constants", "known_error": "In our test of r²SCAN near 300 K on 44 crystals that are bonded in three dimensions, it lay typically 13% above single crystals' measured values and 50% above polycrystals', and one in ten was off by a factor of 2. None of those was a metal or a magnet, or held hydrogen."}, "notes": ["The crystal is taken as perfectly ordered, and any mixing of its elements on one kind of site, as in a solid solution, would usually lower the conductivity, and greatly if their masses differ widely.", "The conductivity is a mean over directions, for the perfect lattice as it is at 0 K, whether or not that survives to this temperature.", "The force constants were fitted to the forces in 44 randomly displaced supercells, with Born charges found by perturbation theory with PBEsol+U, on the crystal as relaxed in that, with a U of 3.9 eV on Mn.", "The forces are those of the antiferromagnetic state that was calculated, at 0 K. Heat that the spins carry is left out, and so is their scattering of phonons. That scattering would lower the lattice's part, above all where the spins are disordered. In our test at 300 K, MnF₂, MnO and MnTe, and NiO and Fe₂O₃ with a U, came out at 0.7 to 1.4 times their measured conductivities, but Cr₂O₃ at 3.4 times.", "The strongest bonds set the cubic forces' share, which says little of a loosely held atom.", "The carriers' medians are weighted by the heat that each mode carries, and that of the free path needn't be the product of the other two. These medians follow whichever modes still carry the heat, so more scattering can raise them.", "Branches are counted from the lowest at each wavevector.", "The phonons' mesh has 147 wavevectors, and a listed mode's share of the heat is that of all its equivalent wavevectors together. The modes nearest Γ also stand for the longer waves that the mesh misses, so their shares, and those of the lowest frequencies, depend on the mesh.", "Tunnelling between branches is in the conductivity, and is left out of the shares of the heat and of the medians.", "An element's sites are numbered in the order in which the structure lists them.", "The heat capacity and the diffusivity too are the vibrations' alone.", "Wavevectors q are in the reciprocal axes of the conventional cell.", "The values leave out spin–orbit coupling.", "The remaining notes are on the crystal's structure and ground state.", "In our tests on oxides, the gap in r²SCAN with a U missed measured ones by 0.5 eV on average, and was about as often too wide as too narrow.", "r²SCAN+U can choose the wrong magnetic order, or give one to a crystal that really has none."], "values": {"conductivity_W_per_m_K": 3.2, "conductivity_by_axis_W_per_m_K": {"a": 3.0, "b": 3.0, "c": 3.6}, "isotopically_pure_conductivity_W_per_m_K": 3.2, "conductivity_in_100_nm_grains_W_per_m_K": 2.5, "conductivity_by_axis_within_one_100_nm_grain_W_per_m_K": {"a": 2.4, "b": 2.4, "c": 2.8}, "frequency_below_which_heat_is_carried_in_100_nm_grains_cm-1": {"50%": 71, "90%": 301}, "percent_of_heat_by_the_lowest_three_branches_in_100_nm_grains": 48, "lattice_thermal_diffusivity_mm2_per_s": 1.1, "isochoric_heat_capacity_MJ_per_m3_K": 2.93, "heat_carriers": {"median_free_path_nm": 32, "median_speed_km_per_s": 3.1, "median_lifetime_ps": 7.3, "percent_of_heat_capacity_that_carries_half_the_heat": 0.48}, "frequency_below_which_heat_is_carried_cm-1": {"50%": 58, "90%": 248}, "percent_of_heat_by_frequency_cm-1": {"0 to 50": 26, "50 to 100": 50, "100 to 150": 6, "150 to 200": 5, "200 to 250": 4, "250 to 300": 3, "300 to 350": 3, "over 350": 5}, "percent_of_heat_by_branch": {"1": 16, "2": 20, "3": 22, "4": 3, "5": 10, "6": 1, "7 to 90": 28}, "modes_that_carry_the_most_heat": [{"branch": 3, "at": "q = (1/7, 0, 0)", "equivalent_wavevectors": 6, "frequency_cm-1": 58, "speed_km_per_s": 5.7, "lifetime_ps": 12, "percent_of_heat": 11.8}, {"branch": 5, "at": "q = (1/7, 0, 1/3)", "equivalent_wavevectors": 12, "frequency_cm-1": 72, "speed_km_per_s": 4.9, "lifetime_ps": 7.5, "percent_of_heat": 9.2}, {"branch": 3, "at": "q = (0, 0, 1/3)", "equivalent_wavevectors": 2, "frequency_cm-1": 50, "speed_km_per_s": 5.8, "lifetime_ps": 23, "percent_of_heat": 7.5}, {"branch": 2, "at": "q = (1/7, 0, 1/3)", "equivalent_wavevectors": 12, "frequency_cm-1": 44, "speed_km_per_s": 3.1, "lifetime_ps": 14, "percent_of_heat": 7.2}, {"branch": 2, "at": "q = (1/7, 0, 0)", "equivalent_wavevectors": 6, "frequency_cm-1": 34, "speed_km_per_s": 3.3, "lifetime_ps": 16, "percent_of_heat": 5.5}, {"branch": 1, "at": "q = (1/7, 0, 1/3)", "equivalent_wavevectors": 12, "frequency_cm-1": 42, "speed_km_per_s": 3.2, "lifetime_ps": 11, "percent_of_heat": 5.5}, {"branch": 1, "at": "q = (1/7, 0, 0)", "equivalent_wavevectors": 6, "frequency_cm-1": 31, "speed_km_per_s": 3.1, "lifetime_ps": 15, "percent_of_heat": 4.6}, {"branch": 2, "at": "q = (1/7, 1/7, 1/3)", "equivalent_wavevectors": 12, "frequency_cm-1": 61, "speed_km_per_s": 2.7, "lifetime_ps": 6.0, "percent_of_heat": 1.8}], "heat_capacity_weighted_anharmonic_linewidth_percent_of_frequency": 3.0, "cubic_forces_at_classical_thermal_displacements_percent_of_harmonic": 19, "four_phonon_percent_of_heat_carrying_phonons_scattering": 9, "tunnelling_percent_of_conductivity": 17}, "structure": {"cell": {"a": 5.73, "c": 14.01}, "sites": [["Ba", "2b", 0, 0, 0.25], ["Ba", "4f", "1/3", "2/3", 0.0947], ["Mn", "4f", "1/3", "2/3", 0.6588], ["Hf", "2a", 0, 0, 0], ["O", "6h", 0.522, 0.044, 0.25], ["O", "12k", 0.172, 0.344, 0.5845]], "relaxed_in": "r²SCAN+U (U = 1.7 eV on Mn)", "starting_structure": "a guess, made by putting other elements into another crystal's structure, and relaxing or resizing it with learned potentials"}, "ground_state": {"method": "r²SCAN+U", "program": "dft", "energy_above_hull_meV_per_atom": 3, "magnetic_order": "antiferromagnetic"}, "notes_on_the_results": {"notes": ["The conductivity would be 9% higher without four-phonon scattering, and unchanged in the relaxation-time approximation.", "Our own correction for the longest sound waves, which phono3py's mesh samples poorly, gives 18% of the conductivity.", "The grains' walls are taken to scatter every phonon. The conductivity in grains includes 0.55 W/(m K) of tunnelling, which was calculated again with the walls' scattering added to the modes' widths. The values by axis within one grain include tunnelling.", "Tunnelling isn't calculated again for the mean values without four-phonon scattering and with one isotope of each element, but is held at 0.55 W/(m K).", "By the fitted force constants, the lowest optical mode at Γ is 64 cm⁻¹, moving the atoms mostly perpendicular to c, with 48% of its kinetic energy on Ba (48% on Ba2), 33% on Hf and 13% on O (12% on O2); and the lowest mode of the waves that double the cell, at A, is 39 cm⁻¹, moving the atoms mostly perpendicular to c, with 51% of its kinetic energy on Ba (36% on Ba2 and 15% on Ba1), 23% on Hf, 16% on O (11% on O2) and 11% on Mn. Under 40 cm⁻¹ the fit can be off by tens of cm⁻¹, and can hide a weak instability. A mode can be low because its atoms are heavy, so these shares needn't show which atom is held most loosely.", "A separate calculation of its harmonic spectrum, by frozen waves, found no imaginary mode at its own wavevectors."]}, "run_times": {"this_property": ["Drawing of randomly displaced supercells: 3 s on 4 vCPUs (AMD EPYC).", "r²SCAN+U single point, 48 runs (spin-polarised): from 22 s (90 atoms, 3 k-points) to 1.9 min (150 atoms, 6 k-points) on 16 vCPUs (AMD EPYC), summing to 40 min.", "PBEsol+U single point (30 atoms, 32 k-points, spin-polarised): 29 s on 4 vCPUs (AMD EPYC).", "PBEsol+U single point (30 atoms, 147 k-points, spin-polarised): 17 s on 16 vCPUs (AMD EPYC).", "PBEsol+U relaxation (30 atoms, 32 k-points, spin-polarised, 7 steps): 22 s on 16 vCPUs (AMD EPYC).", "PBEsol+U single point with band energies, 2 runs (30 atoms, 147 k-points, spin-polarised): 26 s (bands at 17 k-points) and 44 s (bands at 39 k-points) on 16 vCPUs (AMD EPYC).", "PBEsol+U DFPT permittivity and Born charges with their ground state (30 atoms, 50 k-points, further k-points of its own for the field's response, spin-polarised): 83 s on 16 vCPUs (AMD EPYC).", "phono3py and FourPhonon, phonon Boltzmann transport with three-phonon scattering and randomly sampled four-phonon processes, after a fit of force constants to given forces (30 atoms, 147 three-phonon q-points): 3.5 min on 16 vCPUs (AMD EPYC).", "Together these used 12 vCPU-hours."]}}